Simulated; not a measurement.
{"formula": "Sr4Pd4Al", "space_group": "P4_2/n", "property": "optical response and colour of a metal", "method": {"name": "r²SCAN", "program": "dft", "known_error": "In our tests on 21 metals, its reflectance near 633 nm missed the measured one by 4 percentage points in the median, but by 19 to 28 in copper, TiN and AuAl₂, and in an earlier test by 38 in VN."}, "notes": ["The spectrum is that of independent particles, without local fields or spin–orbit coupling. The free electrons' damping isn't calculated, but taken as 0.1 eV. The transitions between bands are smeared by 0.1 eV, and their lifetimes, which would smooth peaks and dips, are left out.", "A reflectance is a flat surface's at normal incidence, and the colour is that of its mirror reflection in daylight. They and ε are means over polarisations. The film is free-standing and has that mean ε, and the sunlight is AM1.5G. The sphere is far smaller than the wavelength, and a value for a range is a mean over photon energy.", "The lowest plasmon is taken as the first energy at which ε₁ rises through zero with an ε₂ under 2, or under 5 if that zero is sharp. The strongest peak of energy loss can lie far higher."], "values": {"unscreened_plasma_energy_of_free_electrons_eV": 2.58, "least_unscreened_plasma_energy_over_polarisations_eV": 2.13, "polarisation_of_plasmon_and_onset": "across c", "lowest_plasmon_eV": 6.51, "interband_onset_eV": null, "reflectance_percent": {"450 nm": 43, "550 nm": 51, "633 nm": 59, "650 nm": 58}, "permittivity_at_633_nm": {"ε1": -5.3, "ε2": 11}, "interband_ε2": {"0.5 eV": 70, "0.75 eV": 39, "1 eV": 28, "1.25 eV": 21, "1.5 eV": 14, "2 eV": 10, "3 eV": 5.6, "5 eV": 3.8}, "plasmonic_quality_−ε1/ε2_at_633_nm": 0.5, "colour_CIELAB": {"L*": 77, "a*": 4, "b*": 10, "C*": 11}, "sunlight_absorbed_by_an_opaque_piece_percent": 41, "daylight_through_a_10_nm_film_percent": 46, "width_of_hyperbolic_range_eV": 0.0, "absorption_of_a_small_sphere_in_water_um2_per_um3": {"400 to 700 nm": 35, "700 to 1350 nm": 7.2}, "mean_interband_ε2_from_800_to_2500_nm": 31}, "structure": {"origin_choice": 2, "cell": {"a": 8.908, "c": 6.146}, "sites": [["Sr", "8g", 0.0364, 0.6849, 0.1151], ["Pd", "8g", 0.0267, 0.3687, 0.3931], ["Al", "2a", 0.25, 0.25, 0.25]], "relaxed_in": "r²SCAN", "starting_structure": "a calculated one from the Alexandria database"}, "ground_state": {"method": "r²SCAN", "program": "dft", "energy_above_hull_meV_per_atom": 74, "magnetic_order": "none"}, "notes_on_the_results": {"notes": ["The free electrons' plasma energy is 2.58 eV (2.8 across c and 2.1 along c). The plasmon is given for light polarised across c, where the crystal conducts best. With the transitions between bands, the lowest plasmon lies at 6.51 eV, where that polarisation's ε₁ rises through zero and ε₂, with the free electrons' part, is 1.9. By axis, the lowest plasmons are: 6.51 eV across c and 7.66 eV (a zero at 1.80 eV is too damped) along c.", "For light polarised across c, the ε₂ of the transitions between bands is already over 1 at 0.3 eV, the lowest energy that is looked at, so no onset is given. A clear window, in which it stays under 1 just above the plasmon, is looked for only where the plasmon lies under 5 eV.", "At 633 nm, depending on the polarisation, it reflects 62% across c and 53% along c, a contrast of 9 points.", "The absorption of a small sphere of it in water has no strong, clear peak between 0.5 and 5 eV, but rises to 107 μm² per μm³ by 5 eV. The sphere's plasmon needs ε₁ near −3.5 and a small ε₂.", "From 2.96 eV to 4.35 eV, ε₁ is negative for one polarisation and positive for another, and that is the widest of several such stretches. But to count as hyperbolic it has to be larger in size than ε₂ in both, and no such range is 0.05 eV wide. Within that stretch it comes nearest at 3.88 eV, where ε is −0.81 + 5.1i across c and 0.67 + 5.7i along c."]}, "run_times": {"this_property": ["r²SCAN single point with independent-particle optics (18 atoms, 128 k-points, 331 bands, k·p interpolation between the k-points): 2.4 min on 16 vCPUs (Intel Xeon)."]}}